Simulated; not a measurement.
{"formula": "Y10In3Sn3", "space_group": "P-62m", "property": "magnetic moments under pressure", "method": {"name": "r²SCAN, from cells of slightly less and more volume with the shape and atoms relaxed, at 0 K", "program": "dft", "known_error": "In our tests of r²SCAN on three strongly magnetic metals, the net moment's fall with pressure was within 12% of the measured one in two of them, but three times too small in YFe₂, and in 29 crystals whose d ln m/d ln V was 1 or more, another meta-GGA found no magnetic order in half, and typically differed by a factor of two in the rest."}, "notes": ["The values leave out spin–orbit coupling."], "caution": "The crystal's structure or ground state is in some doubt; see the notes after the results.", "values": {"log_moment_slope_with_log_volume": 0.23, "hydrostatic_bulk_modulus_GPa": 60.0}, "structure": {"cell": {"a": 8.964, "c": 6.696}, "sites": [["Y", "3f", 0.2404, 0, 0], ["Y", "3g", 0.7603, 0, 0.5], ["Y", "4h", "1/3", "2/3", 0.2462], ["In", "3f", 0.6027, 0, 0], ["Sn", "3g", 0.397, 0, 0.5]], "relaxed_in": "r²SCAN", "starting_structure": "a calculated one from the Alexandria database"}, "ground_state": {"method": "r²SCAN", "program": "dft", "energy_above_hull_meV_per_atom": 0, "magnetic_order": "ferromagnetic"}, "notes_on_the_results": {"notes": ["With 2% less and more volume (steps of 0.02 in ln V), and the shape and atoms relaxed, in the same magnetic order, the pressure changes by +1.25 and −1.15 GPa, which is a bulk modulus of 60.0 GPa. Each 1% of volume changes a by 0.27% and c by 0.46%.", "The integral of the spin density's size, which is 0.09 μB per atom, changes by −0.53% when squeezed and by +0.37% when stretched, so d ln m/d ln V is 0.23. The net moment changes by +0.012 and −0.019 μB per formula unit.", "The remaining notes are on the crystal's structure and ground state.", "DFT often gives a metal weak moments that the real one lacks, so this one's may not be real."]}, "run_times": {"this_property": ["r²SCAN relaxation in a fixed cell, 5 runs (16 atoms, 288 k-points, spin-polarised): from 57 s (1 step) to 3.4 min (3 steps) on 16 vCPUs, summing to 10 min."]}}